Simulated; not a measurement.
{"formula": "Y7SbS5", "space_group": "Cmcm", "property": "Mössbauer parameters", "of": {"nucleus": "121Sb"}, "method": {"name": "r²SCAN", "program": "dft", "known_error": "In our tests its isomer shifts missed 16 measured ones by 0.5 mm/s on average, and its quadrupole couplings missed 83 measured ones of various elements, three of them Sb's, by 10% in the median."}, "notes": ["The parameters are for atoms at rest. Velocities are for the γ ray of 37.13 keV. The coupling is eQVzz, for the ground level's tabulated quadrupole moment Q of −543 mb (Stone, IAEA, INDC(NDS)-0833, 2021).", "The isomer shift is against InSb, from the density at the nucleus by a straight line that is fitted to the measured shifts of 16 sites. In our tests that line put InSb itself at +0.47 mm/s, and not at zero. How well it ranks similar crystals hasn't been tested.", "Spin–orbit coupling is left out, which can move the gradients at and beside Sb. In our tests it moved some heavy elements' by next to nothing, and Bi's in Bi₂Se₃ by over half."], "values": {"sites": {"Sb": {"isomer_shift_mm_per_s": 1.68, "quadrupole_coupling_mm_per_s": 6.19, "Vzz_1e21_V_per_m2": -14.1, "asymmetry": 0.66, "Vzz_axis": "along a"}}}, "structure": {"cell": {"a": 3.981, "b": 12.915, "c": 23.277}, "sites": [["Y", "4c", 0, 0.4771, 0.25], ["Y", "8f", 0, 0.0969, 0.6136], ["Y", "8f", 0, 0.1759, 0.1729], ["Y", "8f", 0, 0.3623, 0.5366], ["Sb", "4c", 0, 0.7994, 0.25], ["S", "4a", 0, 0, 0], ["S", "8f", 0, 0.2739, 0.0701], ["S", "8f", 0, 0.4575, 0.6399]], "relaxed_in": "r²SCAN", "starting_structure": "a calculated one from the Alexandria database"}, "ground_state": {"method": "r²SCAN", "program": "dft", "energy_above_hull_meV_per_atom": 4, "magnetic_order": "none"}, "notes_on_the_results": {"notes": ["By Löwdin's projections, Sb's valence shell holds 1.48 s and 3.88 p electrons, of which the p orbital along the axis of Vzz holds 1.33 electrons, and the two across it 1.28 each on average. These counts move charge from anions to cations, so they compare only between sites with like neighbours, and to about 0.03 electron. In our tests an imbalance of under 0.2 electron followed the gradient poorly. In a few test crystals an s electron was worth about −19 mm/s of shift, and a p electron +1."]}, "run_times": {"this_property": ["r²SCAN single point with electric field gradients, 2 runs (26 atoms): 18 s (96 k-points) and 23 s (216 k-points) on 16 vCPUs (AMD EPYC).", "r²SCAN single point (26 atoms, 216 k-points): 40 s on 16 vCPUs (AMD EPYC).", "Together these used 22 vCPU-minutes."]}}